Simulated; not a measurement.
{"formula": "HoCuS2", "space_group": "Pnma", "property": "point defect", "of": {"defect": "N on S's site", "site": ["S", "4c", 0.2965, 0.25, 0.258]}, "method": {"name": "r²SCAN supercell at one k-point, searched from several starting structures in PBEsol, corrected for its size, and set against HSE06's band edges", "program": "VASP 6.6.1, with our DFT code for the band edges and the permittivity, and pydefect 0.10.1 for the correction", "known_error": "Twenty-four acceptors' levels were 0.26 eV from measured ones on average, and mostly too deep; formation energies were 0.5 eV off for Schottky and Frenkel pairs, nearly all in halides, and a like calculation of neutral oxygen vacancies was 0.8 eV off."}, "notes": ["Charges from +1 to −1 were calculated, in a supercell of 64 atoms whose images lie 10.0 Å apart. There, at one mean-value k-point, away from Γ, VASP relaxed eleven defect structures with PBEsol, and then, with r²SCAN, the best at each charge that the defect held. A relaxation stops, often at its first step in the second functional, once it is predicted to gain under 4 meV more in the first or 8 meV in the second, and that gain is counted. One that runs out of steps may have up to 50 meV left. The size correction (after Kumagai and Oba) uses a static permittivity of 13.4 to 16.3 by axis. Of two sites it is on the one that is lowest at a charge of −1, by 0.27 eV in PBEsol. Its other charges were started only there, and on another site its levels may differ.", "Aligned by the mean electrostatic potential, HSE06's valence-band top lies 0.63 eV below r²SCAN's, and its conduction-band bottom 0.09 eV above r²SCAN's, whose gap is 1.90 eV with the supercell's settings. The 4f electrons of Ho are held in the core, so any band edge, level or trapping that they would bring is left out. Unless it is said below, a deep level stays put while those edges move, so its depth changes by that edge's shift.", "N₂ is taken as no richer than at 1000 K and 1 bar, and all else is at 0 K.", "The remaining notes are on the crystal's structure and ground state.", "Ho is calculated as trivalent, with its 4f electrons held in the core, so their moment and levels are left out. Its PAW file is pslibrary's, regenerated with an added f projector that was set by agreement with VASP.", "r²SCAN puts Cu's and Ag's filled d levels too high, so such a compound's gap is typically 0.6 to 1.1 eV too narrow, and can close."], "caution": "Some of these results are doubtful; see the notes after them.", "values": {"host_band_gap_eV": 2.63, "stable_charges": [0, -1], "further_charges_may_be_stable": true, "transition_levels": [{"charges": "0/-1", "above_valence_band_eV": null, "below_conduction_band_eV": null}], "formation_energy_with_fermi_level_at_valence_band_top_eV": {"0": null, "-1": 3.01}, "formation_energy_with_fermi_level_in_mid_gap_eV": 1.69, "growth_for_these_energies": {"favours_the_defect": "most", "chemical_potentials_from_elements_at_0_K_eV": {"N": -1.03, "S": -0.82}, "in_equilibrium_with": ["elemental Cu", "N₂ gas at 1000 K and 1 bar", "solid Ho₂S₃ (structure by analogy)"]}}, "structure": {"cell": {"a": 13.345, "b": 3.925, "c": 6.225}, "sites": [["Ho", "4c", 0.1342, 0.25, 0.0009], ["Cu", "4c", 0.4562, 0.25, 0.1225], ["S", "4c", 0.2965, 0.25, 0.258], ["S", "4c", 0.4606, 0.25, 0.7452]], "relaxed_in": "r²SCAN", "starting_structure": "a measured one from the Crystallography Open Database"}, "ground_state": {"method": "r²SCAN", "program": "our DFT code", "energy_above_hull_meV_per_atom": 0, "magnetic_order_without_4f_moments": "none"}, "notes_on_the_results": {"notes": ["The level (0/−1) isn't settled: at a charge of 0, the search for a trapped hole found only one that has at most a quarter of its orbital on any one atom, and whose depth this method can't give. It isn't known whether the defect can turn positive.", "At a charge of −1, it has 1 Cu at 2.02 Å and 3 Ho at 2.18 to 2.21 Å, where S had 1 Cu at 2.29 Å and 3 Ho at 2.64 to 2.69 Å, and one Ho atom has moved 0.7 Å towards the defect's site.", "These further numbers aren't settled. At a charge of 0 the search for a trapped hole found one that is bound by 0.18 eV, but only 16% of it lies on its leading atom. The distortion that traps the hole costs 0.23 eV, so that its light would peak at 2.22 eV.", "These numbers aren't settled, and are only for information. With the Fermi level at the valence-band top, the formation energy came out at 2.95 eV or less at a charge of 0. A bound isn't a run's energy, but that of the next charge with a weakly bound carrier added.", "With the Fermi level at the valence-band top, the formation energy is 3.90 eV at a charge of +1. By these runs that charge is never stable, and in a larger cell the defect may not keep it.", "Only the nearest neighbours are listed, so longer bonds may be left out. HSE06 often makes so wide a gap too narrow, by a few tenths of an eV or, in the widest, by over 2 eV, so levels may lie further from one edge or both than is given, and one just inside the true gap may be missed. The edges' error also passes into the formation energies of charged states, and of those with a shallow or localised carrier."]}, "run_times": {"this_property": ["Our DFT code, r²SCAN single point (16 atoms, 30 k-points): 13 s on 4 vCPUs (AMD EPYC).", "Our DFT code, HSE06 single point with band energies (16 atoms, 30 k-points, bands at 4 k-points): 3.0 min on 16 vCPUs (AMD EPYC).", "Our DFT code, r²SCAN single point with band energies (16 atoms, 64 k-points, bands at 4 k-points): 20 s on 4 vCPUs (AMD EPYC).", "Our DFT code, r²SCAN DFPT Γ-point phonons, permittivity and Born charges with their ground state (16 atoms, 48 k-points, 384-point k-mesh for the field's response in a reduced basis): 8.2 min on 16 vCPUs (AMD EPYC).", "pydefect, finite-size charge corrections, 13 runs: 2 to 3 s each on 4 vCPUs, summing to 27 s.", "Its runs, timed or not, include those on the perfect crystal, and any on an element, but not those behind its hull of competing phases."]}}